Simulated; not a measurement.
{"formula": "Zr2CrZn16", "space_group": "R3m", "property": "Bader charges", "method": {"name": "r²SCAN, with Bader's analysis of the density", "program": "our DFT code", "known_error": "In our tests on over 100 crystals, our DFT code's and VASP's mean charges of an element differed by 0.01 e in the median, and by about 0.3 e at most, in perchlorates, where our DFT code's match a calculation with all the electrons."}, "notes": ["Sites are numbered by element in the order of the structure's list, and are given only where an element's atoms differ by 0.05 e or more.", "A Bader charge is not an oxidation state: in a salt it's usually smaller, and in an alloy it also counts how the atoms share the space.", "Our own script averages the atoms' charges, and gives any maximum of the density on a bond between two like atoms of a non-metal or metalloid to those atoms.", "Electrons between the atoms, as in an electride, count as an atom's unless the density has a maximum there.", "The remaining notes are on the crystal's structure and ground state.", "r²SCAN puts the magnetic metals Cr, Fe and Co too low in energy beside many of their compounds, so one that has been made can seem unstable, most of all where that element is among its competing phases.", "r²SCAN can give a metal moments that are too large, or that the real one lacks, and can choose the wrong order."], "structure": {"cell": {"a": 8.735, "c": 12.789}, "sites": [["Zr", "3a", 0, 0, 0], ["Zr", "3a", 0, 0, 0.3251], ["Cr", "3a", 0, 0, 0.5642], ["Zn", "3a", 0, 0, 0.7714], ["Zn", "9b", 0.1642, 0.8358, 0.1417], ["Zn", "9b", 0.167, 0.833, 0.4929], ["Zn", "9b", 0.1755, 0.8245, 0.8423], ["Zn", "18c", 0.0353, 0.3685, 0.3257]], "relaxed_in": "r²SCAN", "starting_structure": "a calculated one from the Alexandria database"}, "values": {"mean_charges_e": {"Zr": 1.44, "Cr": 0.46, "Zn": -0.21}, "charges_of_unlike_sites_e": {"Zn1": -0.22, "Zn2": -0.26, "Zn3": -0.18, "Zn4": -0.2, "Zn5": -0.2}, "mean_basin_volumes_Å3": {"Zr": 16.8, "Cr": 13.4, "Zn": 14.7}}, "ground_state": {"method": "r²SCAN", "program": "our DFT code", "energy_above_hull_meV_per_atom": 38, "magnetic_order": "ferromagnetic"}, "run_times": {"this_property": ["Our DFT code, r²SCAN single point with Bader charges (19 atoms, 400 k-points, spin-polarised): 90 s on 16 vCPUs (Intel Xeon)."]}}